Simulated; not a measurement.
{"material": "amorphous Hf₇₆Zr₁₇Y₇ oxynitride with 47% N", "family": "amorphous high-κ oxides", "design": {"base": "Hf", "second": "Zr", "second_percent": 17, "third": "Y", "third_percent": 7, "fourth": null, "fourth_percent": 0, "nitrogen": 47}, "nominal_atomic_percent": {"Hf": 29.33, "N": 28.86, "O": 32.55, "Y": 2.7, "Zr": 6.56}, "method": "One cell of this glass, which learned potentials quenched from the melt and DFT then relaxed. One cell's values scatter about the glass's. Springs kept the hot anions from pairing. So fast a quench leaves more disorder than a real glass has, and the composition may really crystallise or unmix. VASP then calculated the cells in r²SCAN+rVV10 at one k-point, without spin. A learned potential proposes how the ions follow a strain or a field, and directions in which it slides are pinned. That can leave one cell's modulus a fifth too high. The moduli are Voigt's averages, an upper bound. Neighbours are counted within 1.32 times the cation's usual distance to its three nearest anions, and their means are over the cations. The mean bond length averages each kind of bond's median. The formation energy is from the elements' crystals and molecules, with no correction. The electrons' responses are plain r²SCAN's. The spectrum is of independent electrons on a finer mesh, with the empty bands raised by HSE06's shift. Tauc's line is fitted where α is 30,000 to 200,000 per cm, and no gap is given where it ends well below the cells' lowest transitions. The index is at 633 nm, from ε∞ in a finite field, with that spectrum's dispersion.", "check_against_measurements": {"summary": "Against measurements on dense films and bulk glasses of oxides and oxynitrides, this method's mean error, and its root-mean-square error in a change, were: density 1% low and 5% (45 cases); Young's modulus 18% low and 21% (29 cases); index 1% high and 3% (34 cases); dielectric constant κ 3% low and 37% (76 cases); Tauc gap 13% low and 23% (31 cases, and 1 with no value). Over amorphous materials of all sorts, they were 1% high and 2% for 50 bond lengths, and 1% high and 13% for 53 coordination numbers. No formation energy or thermal conductivity was compared.", "properties": {"density": {"bar": "met", "least_change_taken_as_resolved": "12%"}, "Young's modulus": {"bar": "missed, with an error in a change of 21% (23% among films), against a bar of 11% and 64% for predicting no change", "least_change_taken_as_resolved": "26%"}, "refractive index": {"bar": "missed, with an error in a change of 4.1% among films, against a bar of 3.5% and 19% for predicting no change", "least_change_taken_as_resolved": "7%"}, "dielectric constant κ": {"bar": "missed, with an error in a change of 37% (45% among films), against a bar of 15% and 90% for predicting no change", "least_change_taken_as_resolved": "57%"}, "Tauc gap": {"bar": "missed, with an error in a change of 23%, against a bar of 9% and 39% for predicting no change", "least_change_taken_as_resolved": "26%"}, "mean bond length": {"bar": "missed, with an error in a change of 2.7% among films, against a bar of 2% and 22% for predicting no change", "least_change_taken_as_resolved": "4%"}, "mean coordination number": {"bar": "missed, with an error in a change of 13% (15% among films), against a bar of 10% and 69% for predicting no change", "least_change_taken_as_resolved": "17%"}}}, "atoms_in_the_cell": {"Hf": 29, "N": 29, "O": 33, "Y": 3, "Zr": 7}, "density_g_per_cm3": 8.966, "youngs_modulus_gpa": 181.143, "mean_coordination": 5.949, "mean_bond_length_angstrom": 2.16, "formation_energy_ev_per_atom": -2.789, "bulk_modulus_gpa": 152.692, "shear_modulus_gpa": 69.548, "failures": [], "structure_from_the_learned_potential": {"cubic_cell_side_angstrom": 10.906, "positions_angstrom": {"Hf": [[3.591, 4.378, 2.257], [0.108, 5.719, 5.14], [8.633, 3.229, 5.035], [1.365, 5.235, 10.752], [10.294, 8.537, 6.616], [3.543, 7.483, 4.404], [5.351, 0.094, 5.949], [2.883, 10.831, 3.107], [9.047, 0.368, 3.358], [0.511, 0.462, 5.567], [7.751, 2.992, 8.291], [4.913, 9.692, 10.734], [5.418, 7.226, 1.862], [0.302, 10.866, 0.891], [7.42, 0.026, 9.574], [7.433, 5.576, 10.244], [8.754, 5.288, 2.511], [2.093, 8.147, 10.475], [0.218, 3.35, 7.571], [9.661, 8.395, 9.699], [5.994, 10.22, 2.75], [5.922, 2.332, 3.751], [4.941, 2.068, 8.624], [8.352, 5.885, 6.945], [2.427, 5.929, 7.374], [2.81, 10.784, 7.812], [8.509, 8.571, 1.684], [4.447, 5.056, 9.709], [7.315, 8.103, 4.698]], "N": [[4.04, 4.161, 7.828], [10.102, 4.38, 3.77], [6.865, 9.491, 6.201], [0.968, 9.924, 7.184], [3.112, 4.048, 0.212], [9.115, 10.063, 8.258], [6.384, 9.028, 1.126], [9.765, 10.082, 5.309], [1.217, 1.594, 7.231], [7.355, 1.388, 5.032], [5.29, 8.498, 3.789], [1.811, 1.177, 4.249], [5.613, 0.896, 10.428], [6.738, 1.116, 7.855], [9.275, 7.007, 5.346], [10.086, 1.797, 4.64], [4.701, 0.575, 4.053], [10.052, 1.592, 1.825], [4.874, 2.788, 1.953], [7.235, 4.02, 6.555], [7.834, 9.559, 3.371], [10.275, 9.714, 2.34], [3.938, 6.634, 6.242], [4.069, 1.307, 6.926], [1.45, 4.429, 6.337], [6.167, 3.595, 9.565], [2.756, 6.318, 9.394], [8.43, 4.321, 0.739], [4.134, 6.143, 3.029]], "O": [[9.476, 1.958, 7.565], [7.439, 3.842, 3.49], [9.769, 4.453, 6.422], [2.24, 3.714, 3.499], [2.274, 9.094, 3.878], [7.363, 6.846, 2.736], [0.284, 7.12, 10.043], [9.109, 7.459, 8.008], [7.155, 1.089, 2.376], [1.691, 6.764, 1.189], [1.94, 1.158, 1.556], [3.174, 1.299, 9.461], [8.625, 4.834, 8.789], [6.015, 6.244, 8.75], [8.387, 1.851, 10.102], [8.827, 9.892, 0.033], [6.21, 9.325, 9.214], [8.353, 7.275, 10.803], [3.285, 9.453, 9.35], [1.429, 6.743, 4.03], [0.463, 9.69, 10.004], [4.795, 3.65, 4.875], [1.791, 9.413, 1.284], [4.214, 10.792, 1.488], [0.442, 4.031, 1.262], [6.628, 6.652, 6.113], [5.702, 5.664, 0.505], [0.816, 7.044, 6.743], [0.312, 4.027, 9.452], [9.905, 7.011, 2.175], [4.047, 9.601, 6.662], [0.2, 1.38, 10.226], [4.001, 7.978, 0.508]], "Y": [[5.488, 8.092, 7.516], [6.801, 2.6, 0.691], [2.86, 2.759, 5.636]], "Zr": [[5.327, 4.905, 6.381], [10.787, 0.316, 8.543], [10.028, 2.919, 0.202], [0.78, 8.034, 2.56], [3.624, 1.779, 0.512], [0.457, 2.721, 3.13], [8.26, 0.126, 6.47]]}}, "structure_relaxed_by_dft": {"cubic_cell_side_angstrom": 10.912, "positions_angstrom": {"Hf": [[3.61, 4.397, 2.28], [0.126, 5.696, 5.143], [8.655, 3.227, 5.047], [1.376, 5.236, 10.764], [10.29, 8.544, 6.626], [3.528, 7.516, 4.43], [5.323, 0.074, 5.927], [2.884, 10.851, 3.097], [9.03, 0.375, 3.342], [0.506, 0.465, 5.548], [7.767, 2.987, 8.302], [4.91, 9.688, 10.744], [5.414, 7.233, 1.876], [0.287, 10.869, 0.878], [7.419, 0.023, 9.613], [7.446, 5.576, 10.253], [8.75, 5.289, 2.528], [2.097, 8.157, 10.49], [0.216, 3.354, 7.574], [9.676, 8.382, 9.709], [5.994, 10.228, 2.738], [5.922, 2.354, 3.753], [4.951, 2.071, 8.611], [8.344, 5.887, 6.958], [2.424, 5.937, 7.389], [2.811, 10.771, 7.814], [8.517, 8.562, 1.69], [4.469, 5.075, 9.724], [7.351, 8.1, 4.709]], "N": [[4.056, 4.166, 7.813], [10.107, 4.38, 3.782], [6.848, 9.473, 6.211], [0.962, 9.922, 7.197], [3.134, 4.051, 0.221], [9.133, 10.043, 8.251], [6.386, 9.025, 1.113], [9.745, 10.076, 5.307], [1.213, 1.595, 7.213], [7.37, 1.386, 5.031], [5.265, 8.532, 3.786], [1.809, 1.199, 4.237], [5.641, 0.896, 10.451], [6.748, 1.114, 7.872], [9.266, 7.01, 5.359], [10.111, 1.804, 4.623], [4.7, 0.593, 4.035], [10.058, 1.593, 1.812], [4.882, 2.785, 1.963], [7.226, 4.016, 6.566], [7.826, 9.561, 3.36], [10.272, 9.724, 2.337], [3.939, 6.65, 6.263], [4.066, 1.297, 6.912], [1.441, 4.434, 6.339], [6.169, 3.595, 9.596], [2.771, 6.316, 9.411], [8.444, 4.329, 0.746], [4.137, 6.169, 3.062]], "O": [[9.472, 1.963, 7.548], [7.449, 3.858, 3.507], [9.767, 4.468, 6.429], [2.239, 3.74, 3.501], [2.251, 9.131, 3.89], [7.36, 6.852, 2.75], [0.303, 7.119, 10.042], [9.124, 7.444, 8.024], [7.175, 1.097, 2.395], [1.686, 6.769, 1.193], [1.942, 1.171, 1.557], [3.206, 1.267, 9.469], [8.632, 4.818, 8.798], [6.053, 6.252, 8.749], [8.394, 1.861, 10.106], [8.853, 9.894, 0.039], [6.215, 9.339, 9.221], [8.372, 7.271, 10.814], [3.295, 9.427, 9.341], [1.429, 6.757, 4.044], [0.472, 9.691, 10.004], [4.782, 3.672, 4.837], [1.78, 9.431, 1.286], [4.208, 10.791, 1.476], [0.454, 4.027, 1.262], [6.633, 6.66, 6.105], [5.71, 5.68, 0.509], [0.823, 7.05, 6.735], [0.341, 4.032, 9.448], [9.908, 7.016, 2.198], [4.025, 9.592, 6.655], [0.195, 1.375, 10.217], [3.992, 7.982, 0.528]], "Y": [[5.48, 8.099, 7.536], [6.815, 2.609, 0.709], [2.863, 2.771, 5.639]], "Zr": [[5.325, 4.923, 6.35], [10.785, 0.303, 8.544], [10.041, 2.919, 0.194], [0.783, 8.044, 2.573], [3.619, 1.791, 0.512], [0.467, 2.723, 3.117], [8.226, 0.091, 6.479]]}}, "run_times": ["melt and quench on the learned potential PET-MAD-S 1.6, 6 runs (96 to 101 atoms): 3,582 to 5,004 s each on 4 vCPUs (AMD EPYC, Intel Xeon).", "r²SCAN+rVV10 relaxation in VASP, 6 runs (96 to 101 atoms): 315 to 634 s each on 16 vCPUs (AMD EPYC, Intel Xeon).", "r²SCAN response to a field in VASP, 4 runs (96 to 101 atoms): 1,114 to 1,553 s each on 16 vCPUs (AMD EPYC, Intel Xeon).", "r²SCAN+rVV10 force constants in VASP, 4 runs (96 to 101 atoms): 500 to 1,083 s each on 16 vCPUs (AMD EPYC, Intel Xeon).", "r²SCAN+rVV10 elastic constants in VASP, 6 runs (96 to 101 atoms): 912 to 1,495 s each on 16 vCPUs (AMD EPYC, Intel Xeon).", "HSE06 levels in VASP, 4 runs (96 to 101 atoms): 205 to 268 s each on 16 vCPUs (AMD EPYC, Intel Xeon).", "r²SCAN optical spectrum in VASP, 4 runs (96 to 101 atoms): 515 to 850 s each on 16 vCPUs (AMD EPYC, Intel Xeon)."]}